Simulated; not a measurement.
{"formula": "La6Fe13Sn", "space_group": "I4/mcm", "property": "relaxed structure and formation energy", "method": {"name": "r²SCAN", "program": "dft", "known_error": "On magnetic metals in our tests, it missed measured formation enthalpies by 0.08 eV per atom and volumes by 2% on average. Its competing phases and elements may have used any of our builds. Put on one zero, their energies agreed within 0.13 meV per atom in nine of ten, but about one magnetic run in fifty ended in another state."}, "notes": ["A learned potential took the relaxation's first steps, and DFT finished it. No distortion of lower symmetry was looked for, except any that an order of spins or orbitals brings, so the crystal may be unstable against one.", "The values with spin–orbit coupling rest on a further run, with no atom moved and the spins started along c. All the others leave it out.", "The hull is built from a list of measured and predicted phases of these elements, in the same method. Most of those were relaxed by a learned potential and then loosely by DFT, which in a few left the potential's cell as it was.", "In our tests the cohesive energies of 22 transition metals missed by 0.4 eV per atom on average, and a compound carries its elements' errors in proportion.", "The states at the Fermi level are averaged over about 0.1 eV.", "A label such as La1 counts that element's sites, in the structure's order.", "The formation energy is relative to double hcp La, ferromagnetic bcc Fe and grey Sn.", "Our list of phases has no other structure of this formula, so none was compared.", "r²SCAN puts the magnetic metals Cr, Fe and Co too low in energy beside many of their compounds, so one that has been made can seem unstable, most of all where that element is among its competing phases. In our tests, the formation energies of CoSb, Co₂P, Zr₂Co, HfCo₂, FeGe, FeSi and Cr₃Si lay about 0.1 to 0.2 eV per atom above measured ones, but those of Pt's alloys with Cr or Fe (CrPt₃, FePt, FePt₃ and Fe₃Pt) lay about as far below. r²SCAN puts grey tin, the reference for Sn, about 0.1 eV per atom too far below white tin, the metal (against the real difference in Mehl et al., arXiv:2010.07168). So a metal's formation energy can be about 0.1 eV too high for each Sn atom, as our fit to measured intermetallics also finds, with a wide scatter. That changes its energy above the hull only where elemental Sn is a competing phase.", "r²SCAN can give a metal moments that are too large, or that the real one lacks, and can choose the wrong order."], "caution": "Some of these results are doubtful; see the notes after them.", "values": {"formation_energy_eV_per_atom": -0.082, "energy_above_hull_meV_per_atom": 29, "cohesive_energy_eV_per_atom": 4.46, "band_gap_eV": 0.0, "states_at_fermi_level_per_eV_per_atom": 0.78, "unenhanced_sommerfeld_coefficient_mJ_per_K2_per_mol_of_atoms": 1.83, "density_g_per_cm3": 6.88, "volume_Å3_per_atom": 20.26, "magnetic_order": "antiferromagnetic", "kind_of_order_is_decided_in_this_method": false, "net_moment_μB_per_formula_unit": 0.0, "formation_energy_with_spin_orbit_eV_per_atom": -0.083, "band_gap_with_spin_orbit_eV": 0.0, "states_at_fermi_level_with_spin_orbit_per_eV_per_atom": 0.78, "dimensions_of_bonding": 3, "is_polar": false, "nearest_neighbours_Å": {"Fe–Fe": 2.43, "La–Fe": 3.15, "La–Sn": 3.44}, "neighbours": {"La1": "12 Fe (4 at 3.15, 4 at 3.24 and 4 at 3.32 Å), 1 Sn at 3.52 Å and 4 La at 3.61 Å", "La2": "4 Fe (1 at 3.17, 2 at 3.26 and 1 at 3.52 Å), 2 Sn at 3.44 Å and 4 La (2 at 3.61, 1 at 3.73 and 1 at 3.79 Å)", "Fe1": "12 Fe (4 at 2.43, 4 at 2.47 and 4 at 2.52 Å) [icosahedron]", "Fe2": "10 Fe at 2.43 to 2.65 Å and 2 La at 3.15 Å", "Fe3": "7 Fe at 2.52 to 2.65 Å and 5 La (2 at 3.26, 2 at 3.32 and 1 at 3.52 Å) [icosahedron]", "Fe4": "9 Fe at 2.47 to 2.72 Å and 3 La (1 at 3.17 and 2 at 3.24 Å) [icosahedron]", "Sn": "10 La (8 at 3.44 and 2 at 3.52 Å)"}, "energy_above_that_mixture_meV_per_atom": 29}, "structure": {"cell": {"a": 8.138, "c": 24.48}, "sites": [["La", "8f", 0, 0, 0.106], ["La", "16l", 0.1618, 0.6618, 0.1847], ["Fe", "4d", 0, 0.5, 0], ["Fe", "16k", 0.0665, 0.2088, 0], ["Fe", "16l", 0.1105, 0.6105, 0.4113], ["Fe", "16l", 0.1792, 0.6792, 0.0555], ["Sn", "4a", 0, 0, 0.25]], "relaxed_in": "r²SCAN", "before_relaxation": {"source": "a calculated one from the Materials Project", "space_group": "I4/mcm", "cell": {"a": 8.094, "c": 24.382}, "sites": [["La", "8f", 0, 0, 0.1043], ["La", "16l", 0.1625, 0.6625, 0.1826], ["Fe", "4d", 0, 0.5, 0], ["Fe", "16k", 0.0672, 0.209, 0], ["Fe", "16l", 0.113, 0.613, 0.4098], ["Fe", "16l", 0.1782, 0.6782, 0.0569], ["Sn", "4a", 0, 0, 0.25]]}}, "notes_on_the_results": {"notes": ["The relaxed crystal is itself among the listed phases, one from the Materials Project, and the Materials Project or the COD lists a sample in its space group.", "The magnetic order is undecided, since the lowest states are too close to rank with confidence."]}, "run_times": {"relaxation_and_ground_state": ["The learned potential PET-OMat, first guess at the structure, which DFT may not use (40 atoms): 8 s on 4 vCPUs (Intel Xeon).", "r²SCAN single point, 3 runs (40 atoms, spin-polarised): from 99 s (16 k-points) to 3.7 min (75 k-points, light settings) on 16 vCPUs (AMD EPYC), summing to 7.4 min.", "r²SCAN relaxation, 4 runs (40 atoms, spin-polarised): from 89 s (75 k-points, 6 steps) to 3.5 min (147 k-points, 7 steps) on 16 vCPUs (AMD EPYC), summing to 12 min.", "r²SCAN single point, 31 runs: from 21 s (40 atoms, 75 k-points, light settings) to 3.6 min (80 atoms, 64 k-points, spin-polarised) on 16 vCPUs (AMD EPYC), summing to 42 min.", "r²SCAN single point with band energies (80 atoms, 64 k-points, bands at 24 k-points, spin-polarised): 7.5 min on 16 vCPUs (AMD EPYC).", "r²SCAN single point with density of states (80 atoms, 16 k-points, 128-point k-mesh for the density of states, spin-polarised): 2.9 min on 16 vCPUs (AMD EPYC).", "r²SCAN+SOC single point with density of states (80 atoms, 16 k-points, 128-point k-mesh for the density of states): 26 min on 16 vCPUs (AMD EPYC).", "Together these used 26 vCPU-hours."]}}